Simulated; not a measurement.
{"formula": "BaZr2F10", "space_group": "C2/c", "property": "surface energy and band edges", "of": {"face": "(1 1 -2)", "termination": "F (out of 3 F), with 2 F at 1.32 Å, 2 F (out of 3 F) at 1.58 Å and F at 1.74 Å beneath it as cut"}, "method": {"name": "r²SCAN on a slab, with HSE06 for the band edges that are marked so", "program": "dft", "known_error": "In our tests on ten faces, ionisation energies were on average 0.4 eV off in HSE06 and 0.8 in r²SCAN, and up to 1.1 and 1.7 too low (MgO), and seven faces' affinities 0.3 and 0.4 eV off on average, and up to 0.9 and 1.2; the surface energy is untested."}, "notes": ["The band edges are the crystal's own, and leave out the face's states in the gap.", "The cut isn't flat, but goes round some atoms.", "The cut breaks 5.8 Ba–F (2.78 to 2.95 Å) and 3.9 Zr–F (2.12 to 2.15 Å) bonds per nm², for the two new faces together.", "The slab is bare and stoichiometric. A learned potential (PET-OMat) chose its cut and starting positions, from which r²SCAN relaxed it, with its middle held. A reconstruction may have been missed.", "The remaining notes are on the crystal's structure and ground state.", "The gap of a halide in r²SCAN is typically 25 to 35% too narrow, by our tests."], "caution": "Some of these results are doubtful; see the notes after them.", "values": {"surface_energy_J_per_m2": 0.34, "ionisation_energy_eV": 10.31, "electron_affinity_eV": 3.52, "ionisation_energy_hse06_eV": 11.45, "electron_affinity_hse06_eV": 3.16, "gap_at_face_eV": 6.12, "filled_surface_states_above_valence_top_eV": 0.67, "tensile_surface_stress_averaged_over_directions_N_per_m": 0.8, "outer_atoms_move_out_from_slab_middle_A": {"F": -0.54}}, "structure": {"cell": {"a": 6.074, "b": 15.644, "c": 8.779, "beta": 106.65}, "sites": [["Ba", "4e", 0, 0.0699, 0.25], ["Zr", "8f", 0.1874, 0.3447, 0.0972], ["F", "4e", 0, 0.2988, 0.25], ["F", "4e", 0, 0.7987, 0.25], ["F", "8f", 0.1121, 0.3602, 0.5636], ["F", "8f", 0.1487, 0.2068, 0.0701], ["F", "8f", 0.194, 0.0552, 1.0001], ["F", "8f", 0.2412, 0.4328, 0.2663]], "relaxed_in": "r²SCAN", "starting_structure": "a measured one from the Crystallography Open Database", "slab": {"atoms": 130, "thickness_A": 19.4, "surface_cell": {"a": 8.39, "b": 12.79, "gamma": 105.8}}}, "ground_state": {"method": "r²SCAN", "program": "dft", "energy_above_hull_meV_per_atom": 14, "magnetic_order": "none"}, "notes_on_the_results": {"notes": ["Relaxing moves F atoms by up to 2.1 Å, so the values are of a face that has rearranged, and may no longer end as it was cut.", "The gap is wider than any in our tests, so the band edges may be off by more than in those.", "The surface stress isn't converged with thickness: a thinner slab gives 0.5 N/m.", "Another cut of this face, which the learned potential puts about as low or lower, wasn't calculated to the end or failed a check."]}, "run_times": {"this_property": ["The learned potential PET-OMat, first guess at the structure, which DFT may not use (26 atoms): 14 s on 4 vCPUs (AMD EPYC).", "The learned potential PET-OMat, screening and relaxations of candidate slabs, 4 runs: from 2.3 min (at most 128 atoms, 1 face) to 8.3 min (at most 128 atoms, 13 faces) on 16 vCPUs, summing to 21 min.", "r²SCAN relaxation in a fixed cell, 2 runs (78 atoms, 4 k-points, cell with vacuum, 12 steps): 66 s to 2.5 min each on 16 vCPUs.", "r²SCAN single point, 5 runs: from 15 s (26 atoms, 48 k-points) to 1.7 min (78 atoms, 6 k-points, cell with vacuum) on 4 vCPUs (Intel Xeon), summing to 4.5 min.", "r²SCAN relaxation in a fixed cell, 4 runs (cell with vacuum): from 25 s (52 atoms, 6 k-points, 7 steps) to 1.8 min (130 atoms, 4 k-points, 8 steps) on 16 vCPUs (AMD EPYC), summing to 3.4 min.", "r²SCAN single point, 5 runs (cell with vacuum): from 15 s (52 atoms, 12 k-points) to 83 s (130 atoms, 6 k-points) on 16 vCPUs (AMD EPYC), summing to 3.0 min.", "r²SCAN single point (52 atoms, 4 k-points, cell with vacuum): 26 s on 4 vCPUs (AMD EPYC).", "r²SCAN single point with band energies, 2 runs (cell with vacuum): 64 s (78 atoms, 12 k-points, bands at 20 k-points) and 2.6 min (130 atoms, 6 k-points, bands at 17 k-points) on 16 vCPUs (AMD EPYC).", "r²SCAN single point with band energies, 2 runs (26 atoms, bands at 1 k-point): 10 s (12 k-points) and 14 s (24 k-points) on 4 vCPUs (AMD EPYC).", "HSE06 single point with band energies (26 atoms, 12 k-points, bands at 2 k-points): 17 s on 16 vCPUs (AMD EPYC).", "HSE06 single point, 2 runs (cell with vacuum): 44 s (52 atoms, 4 k-points) and 76 s (78 atoms, 2 k-points) on 16 vCPUs (AMD EPYC).", "Together these used 10 vCPU-hours.", "These runs were for 4 cuts of its faces together."]}}